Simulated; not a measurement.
{"formula": "Tl3ErSb2S6", "space_group": "C2/m", "property": "orbital make-up of the electronic states", "method": {"name": "r²SCAN+rVV10, with Löwdin's projections of the states", "program": "our DFT code", "known_error": "In our tests on 61 crystals, our DFT code and VASP agreed within 0.05 eV on a centre and 1 point on a share nine times in ten, but another choice of orbitals often changes a share by 10 to 60% of itself, and typically moves a centre by 0.1 eV, or by 0.3 for an early metal's d and 0.7 for a metal's p."}, "notes": ["Our DFT code projects the states on free atoms' orbitals, made orthogonal by Löwdin's method, and our own script averages over energy, so counts and shares are approximate.", "A shell's centre is the mean energy of the middle 80% of its filled states, over all its element's atoms, and its marks are the means around their 10% and 90% points. Its count includes its share of the bonds, so a formally empty shell has one too.", "Energies are from the valence-band top, and states are counted down to −17 eV. A shell may have gaps between its marks, so its centre is a mean and needn't be a level. Weight in a distant band can pull a mark far out, and the centre too.", "The shares of the highest filled and the lowest empty state are means over any states that are degenerate with them. Those within 0.3 eV can differ, since a flatter band nearby can outweigh that state.", "The rest of the states lies in shells that aren't named, such as most elements' outer s, or in no orbital, as between the atoms. Most metals' empty p shells aren't projected on, so their neighbours' counts and shares take in part of that weight.", "The d shell of Er is wide enough to take in part of the neighbours' states, so its weight in the filled states can be too high.", "These states are calculated without spin–orbit coupling, which would split Sb 5p and Tl 6p.", "The remaining notes are on the crystal's structure and ground state.", "Er is calculated as trivalent, with its 4f electrons held in the core, so their moment and levels are left out. Its PAW file is pslibrary's, regenerated with an added f projector that was set by agreement with VASP.", "Without spin–orbit coupling, a narrow gap in r²SCAN+rVV10 of a compound of Sb, Te, Hg or Tl can be too wide as well as too narrow.", "With spin–orbit coupling a gap in r²SCAN+rVV10 is usually too narrow, so it needn't be nearer the real one than the gap without.", "The ground state's values with spin–orbit coupling are our DFT code's without it, plus the changes that VASP finds in r²SCAN, since our DFT code can't add it with our PAW files that hold 4f electrons in the core."], "caution": "The crystal's structure or ground state is in some doubt; see the notes after the results.", "values": {"filled_shells": {"Tl 6s": {"electrons_per_atom": 1.9, "centre_eV": -4.51, "lower_mark_eV": -6.1, "upper_mark_eV": -1.0}, "Tl 6p": {"electrons_per_atom": 1.0, "centre_eV": null, "lower_mark_eV": null, "upper_mark_eV": -1.2}, "Er 5d": {"electrons_per_atom": 1.8, "centre_eV": null, "lower_mark_eV": null, "upper_mark_eV": -0.5}, "Sb 5s": {"electrons_per_atom": 1.9, "centre_eV": -7.81, "lower_mark_eV": -12.9, "upper_mark_eV": -0.4}, "Sb 5p": {"electrons_per_atom": 2.2, "centre_eV": null, "lower_mark_eV": null, "upper_mark_eV": -2.6}, "S 3p": {"electrons_per_atom": 4.6, "centre_eV": -2.62, "lower_mark_eV": -5.4, "upper_mark_eV": -0.8}}, "shares_within_0.3_eV_of_the_valence_band_top_percent": {"S 3p": 62, "Sb 5s": 17, "Tl 6s": 7, "Er 5d": 6, "Tl 6p": 4, "Sb 5p": 1, "the rest": 3}, "shares_within_0.3_eV_of_the_conduction_band_bottom_percent": {"Tl 6p": 55, "Sb 5p": 18, "S 3p": 9, "Tl 6s": 1, "the rest": 17}, "shares_of_the_highest_filled_state_percent": {"S 3p": 68, "Sb 5s": 20, "Tl 6s": 4, "Er 5d": 4, "Tl 6p": 1, "the rest": 2}, "shares_of_the_lowest_empty_state_percent": {"Tl 6p": 57, "Sb 5p": 20, "S 3p": 5, "the rest": 18}}, "structure": {"cell": {"a": 6.91, "b": 11.972, "c": 7.72, "beta": 107.34}, "sites": [["Tl", "2a", 0, 0, 0], ["Tl", "4g", 0, 0.3338, 0], ["Er", "2d", 0, 0.5, 0.5], ["Sb", "4h", 0, 0.1665, 0.5], ["S", "4i", 0.2377, 0, 0.7016], ["S", "8j", 0.2318, 0.3353, 0.7022]], "relaxed_in": "r²SCAN+rVV10", "starting_structure": "a calculated one from the Alexandria database"}, "ground_state": {"method": "r²SCAN+rVV10", "program": "our DFT code", "energy_above_hull_meV_per_atom": 26, "magnetic_order_without_4f_moments": "none"}, "notes_on_the_results": {"notes": ["Part of Tl 6p lies far down, among the s bands, which pull its lower mark down to −12.9 eV, and can pull its centre too, which comes out at −5.00 eV, so neither is given as a value.", "Part of Er 5d lies far down, among the s bands, which pull its lower mark down to −12.7 eV, and can pull its centre too, which comes out at −4.07 eV, so neither is given as a value.", "Part of Sb 5p lies far down, among the s bands, which pull its lower mark down to −12.3 eV, and can pull its centre too, which comes out at −4.77 eV, so neither is given as a value.", "The remaining notes are on the crystal's structure and ground state.", "The ground state's band edges weren't searched for again with spin–orbit coupling, so its gap with that may be too wide."]}, "run_times": {"this_property": ["Our DFT code, r²SCAN+rVV10 single point with density of states (12 atoms, 100 k-points, 800-point k-mesh for the density of states): 54 s on 16 vCPUs (Intel Xeon)."]}}